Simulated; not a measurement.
{"formula": "Ag3VO4", "space_group": "C2/c", "property": "the gap and the moments in a hybrid functional", "method": {"name": "a hybrid functional, starting from the crystal as relaxed in r²SCAN", "program": "dft", "settings": {"hybrid": "r2SCAN0"}, "run_in": "r²SCAN0", "as_run": ["The DFT code calculated the crystal as relaxed in r²SCAN, with no atom moved, in r²SCAN0, which has 25% exact exchange at every range, with the rest of exchange and correlation from r²SCAN."], "in_general": "Bands and any moments are made self-consistent in the hybrid from the ground state's magnetic order, with atoms held and without spin–orbit coupling. The less a crystal screens, the more exact exchange it needs. In our tests against 125 nonmagnetic solids' measured gaps, HSE06 was mostly nearer where PBE0 gave under 5 eV, which averaged 0.5 too wide. PBE0 was nearer above. Beyond 6.5 eV both fell short. The DFT code gives the levels and the moments, and our own scripts find the band edges among them."}, "notes": ["The DFT code calculated the crystal as relaxed in r²SCAN, with no atom moved, in r²SCAN0, which has 25% exact exchange at every range, with the rest of exchange and correlation from r²SCAN."], "values": {"band_gap_by_r²SCAN0_in_eV": 3.0}, "structure": {"cell": {"a": 10.083, "b": 4.986, "c": 10.202, "beta": 115.64}, "sites": [["Ag", "4a", 0, 0, 0], ["Ag", "8f", 0.2378, 0.4528, 0.0945], ["V", "4e", 0, 0.5358, 0.25], ["O", "8f", 0.0931, 0.3329, 0.3979], ["O", "8f", 0.1207, 0.2653, 0.7127]], "relaxed_in": "r²SCAN", "starting_structure": "a measured one from the Crystallography Open Database"}, "notes_on_the_results": {"notes": ["Band gap (r²SCAN0): 3.00 eV, indirect, from a point near k = (0, 0.59, 0) to Γ. The least direct gap is 3.44 eV, at a point near k = (0, 0.3, 0). r²SCAN's own gap is 1.16 eV, from a point near k = (0, 0.59, 0) to a point near k = (0, 0.13, 0), and its least direct gap is 1.47 eV. Here k is in the reciprocal axes of the conventional cell."]}, "run_times": {"this_calculation": ["r²SCAN0 single point with band energies (16 atoms, 64 k-points, bands at 6 k-points): 42 s on 16 vCPUs (AMD EPYC)."]}}